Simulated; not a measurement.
{"formula": "Ca2Ni3IrGa4", "space_group": "P-4m2", "property": "orbital make-up of the electronic states", "method": {"name": "r²SCAN, with Löwdin's projections of the states", "program": "our DFT code", "known_error": "In our tests on 61 crystals, our DFT code and VASP agreed within 0.05 eV on a centre and 1 point on a share nine times in ten, but another choice of orbitals often changes a share by 10 to 60% of itself, and typically moves a centre by 0.1 eV, or by 0.3 for an early metal's d and 0.7 for a metal's p."}, "notes": ["Our DFT code projects the states on free atoms' orbitals, made orthogonal by Löwdin's method, and our own script averages over energy, so counts and shares are approximate.", "A shell's centre is the mean energy of the middle 80% of its filled states, over all its element's atoms, and its marks are the means around their 10% and 90% points. Its count includes its share of the bonds, so a formally empty shell has one too.", "Energies are from the Fermi level, and states are counted down to −12 eV, or −17 for Ga 4s and Ga 4p. A shell may have gaps between its marks, so its centre is a mean and needn't be a level. Weight in a distant band can pull a mark far out, and the centre too.", "Densities of states are of both spins, and are converged to about 5%, except beside narrow peaks and in dips. Those at the Fermi level are averaged over about 0.1 eV, so beside a steep edge they take in its tail.", "The rest of the states lies in shells that aren't named, such as most elements' outer s, or in no orbital, as between the atoms. Most metals' empty p shells aren't projected on, so their neighbours' counts and shares take in part of that weight.", "The empty d shell of Ca is projected on for the shares, and not for the counts.", "The d shell of Ca is wide enough to take in part of the neighbours' states, so its weight at the Fermi level can be too high.", "These states are calculated without spin–orbit coupling, which would split Ir 5d."], "structure": {"cell": {"a": 4.127, "c": 9.839}, "sites": [["Ca", "2g", 0, 0.5, 0.2472], ["Ni", "1a", 0, 0, 0], ["Ni", "2g", 0, 0.5, 0.6251], ["Ir", "1b", 0.5, 0.5, 0], ["Ga", "1c", 0.5, 0.5, 0.5], ["Ga", "1d", 0, 0, 0.5], ["Ga", "2g", 0, 0.5, 0.8666]], "relaxed_in": "r²SCAN", "starting_structure": "a calculated one from the Alexandria database"}, "values": {"filled_shells": {"Ni 3d": {"electrons_per_atom": 8.9, "centre_eV": -1.84, "lower_mark_eV": -3.0, "upper_mark_eV": -1.1}, "Ir 5d": {"electrons_per_atom": 8.2, "centre_eV": -2.74, "lower_mark_eV": -4.6, "upper_mark_eV": -1.2}, "Ga 4s": {"electrons_per_atom": 1.3, "centre_eV": -6.73, "lower_mark_eV": -8.9, "upper_mark_eV": -2.5}, "Ga 4p": {"electrons_per_atom": 2.5, "centre_eV": -3.03, "lower_mark_eV": -6.4, "upper_mark_eV": -0.6}}, "states_at_the_fermi_level_per_eV_per_atom": 0.46, "mean_states_per_eV_per_atom_in_ranges_from_the_fermi_level": {"−1.5 to 0 eV": 0.75, "−0.3 to 0 eV": 0.46, "0 to 0.3 eV": 0.49, "0 to 1.5 eV": 0.45}, "shares_at_the_fermi_level_percent": {"Ga 4p": 36, "Ni 3d": 29, "Ca 3d": 14, "Ir 5d": 7, "Ga 4s": 5, "the rest": 8}, "states_at_the_fermi_level_per_eV_per_atom_of_its_element": {"Ca 3d": 0.33, "Ni 3d": 0.44, "Ir 5d": 0.33, "Ga 4s": 0.058, "Ga 4p": 0.41}}, "ground_state": {"method": "r²SCAN", "program": "our DFT code", "energy_above_hull_meV_per_atom": 42, "magnetic_order": "none"}, "notes_on_the_results": {"notes": ["Within 1.5 eV of the Fermi level the density of states, per eV and atom and averaged over about 0.1 eV, is highest (2.41) at the lower end of that range. Within 1.5 eV of the Fermi level it is lowest (0.37) at +1.25 eV."]}, "run_times": {"this_property": ["Our DFT code, r²SCAN single point with density of states, 2 runs (10 atoms, 324 k-points, 1,792-point k-mesh for the density of states): 33 to 38 s each on 16 vCPUs (AMD EPYC).", "Of these, the runs added for the analysis of the shells (methods run: r²SCAN) used 8.8 vCPU-minutes.", "Of these, the runs added for the analysis of the Fermi level (methods run: r²SCAN) used 10 vCPU-minutes.", "A calculation may also rest on runs that weren't added for it."]}}